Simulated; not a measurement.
{"formula": "Cu2MnSiTe4", "space_group": "I-42m", "property": "piezoelectric response", "method": {"name": "r²SCAN+rVV10, from the Berry phases and stresses of strained cells, the Born charges and the vibrations at Γ, at 0 K, with those charges from Berry phases, and with the electronic permittivity in PBEsol+U (U = 3.9 eV on Mn), in its magnetic order and averaged over that order's domains", "program": "dft", "known_error": "In our tests of r²SCAN on three crystals like wurtzite, d₃₃ was 2 to 20% from the measured one, and a soft crystal's coefficients, or those whose electrons' and atoms' parts largely cancel, can be much further off; none of those tests was on a magnet."}, "notes": ["The coefficients are the independent ones of one structural domain, in Voigt's notation, with x along a and y in the plane of a and b. e is for a held strain, and d for a free crystal. Both change sign in the inverted crystal.", "The values leave out spin–orbit coupling.", "The remaining notes are on the crystal's structure and ground state.", "Without a U, the gap in r²SCAN+rVV10 of a compound with moments on an open d shell can be several times too narrow.", "With spin–orbit coupling a gap in r²SCAN+rVV10 is usually too narrow, so it needn't be nearer the real one than the gap without.", "r²SCAN+rVV10 can choose the wrong magnetic order, or give one to a crystal that really has none."], "caution": "Some of these results are doubtful; see the notes after them.", "structure": {"cell": {"a": 6.048, "c": 11.737}, "sites": [["Cu", "4d", 0, 0.5, 0.25], ["Mn", "2a", 0, 0, 0], ["Si", "2b", 0, 0, 0.5], ["Te", "8i", 0.2368, 0.2368, 0.3687]], "relaxed_in": "r²SCAN+rVV10", "starting_structure": "a calculated one from the Materials Project"}, "values": {"largest_longitudinal_e_C_per_m2": 0.05, "largest_longitudinal_d_pC_per_N": 0.8, "largest_shear_d_pC_per_N": 1.7, "size_of_hydrostatic_d_pC_per_N": 0.0, "largest_longitudinal_g_mV_m_per_N": 7.3, "largest_thickness_coupling_k2_percent": 0.0, "largest_shear_thickness_coupling_k2_percent": 0.1, "largest_clamped_film_e31f_C_per_m2": 0.05, "largest_harvesting_figure_GPa": 0.02, "e_C_per_m2": {"e14": 0.05, "e36": 0.03}, "d_pC_per_N": {"d14": 1.7, "d36": 0.9}, "elastic_constants_GPa": {"C11": 75.9, "C12": 49.1, "C13": 46.3, "C33": 74.4, "C44": 29.9, "C66": 31.3}}, "ground_state": {"method": "r²SCAN+rVV10", "program": "dft", "energy_above_hull_meV_per_atom": 23, "magnetic_order": "antiferromagnetic"}, "notes_on_the_results": {"notes": ["Perturbation theory here doesn't take r²SCAN with spin, so the electronic permittivity, on which k² and g rest in part, is PBEsol+U's. HSE06 gave no electronic permittivity. The response to a field didn't converge with the k-points of our usual mesh, and no finer one was run. So PBEsol stood in for HSE06, with a U of 3.9 eV on Mn. In our tests PBEsol+U's value was 8 to 34% above HSE06's in seven magnets, and 81% in one with a narrow gap, so it doesn't compare well with another crystal's in HSE06.", "The longitudinal e is largest in size along (x, y, z) = (0.58, 0.58, 0.58), at +0.05 C/m². Of that, +0.59 comes from the electrons with the atoms held, and −0.54 from the atoms' shifts.", "A plate's most nearly longitudinal thickness vibration has a coupling k² of under 0.1%, however the plate is cut. A shear thickness vibration's k² is up to 0.1%, with the normal along the lattice's [110]. Its motion is along (x, y, z) = (0.00, 0.00, 1.00), with an e of 0.05 C/m² in size and a stiffness at zero field of 29.9 GPa. The static permittivity along that normal is 12.7.", "In a film that its substrate holds in the plane, the transverse coefficient e₃₁,f, which is the charge on its faces for a stretch in the plane, is up to 0.05 C/m² in size, with the film's normal along a. With that normal, e₃₁,f is −0.05 C/m² for a stretch along (x, y, z) = (0.00, 0.71, −0.71), against +0.05 for one across that. Of the −0.05, −0.54 comes from the electrons with the atoms held, and +0.49 from the atoms' shifts. The harvesting figure e₃₁,f²/ε is under 0.1 GPa.", "In size, the largest longitudinal d is 0.8 pC/N, along (x, y, z) = (0.58, 0.58, 0.58). The largest voltage coefficient g of a plate with electrodes on its faces, which is d over the free crystal's permittivity, both along its normal, is 7.3 mV m/N, along (x, y, z) = (0.58, 0.58, 0.57). The largest shear coefficient of any cut is 1.7 pC/N in size, with the field along a, and the shear in the plane normal to the field. The crystal isn't polar, so an equal pressure on all sides gives no polarisation.", "No total e here reaches 0.1 C/m², and two programs' values can differ by 0.02 C/m², so e and the figures that follow from it are rough.", "For comparison, the crystal was relaxed again and calculated wholly in PBEsol, with a U of 3.9 eV on Mn, without dispersion forces. Its volume there is 0.1% larger. Its gap on the k-mesh is then 0.70 eV. That gives a largest longitudinal e of 0.07 C/m² and d of 1.1 pC/N. That relaxation, and any run in PBEsol with phonons or Berry phases, count in this record's times, but not in its values."]}, "run_times": {"this_property": ["r²SCAN+rVV10 finite-difference Γ-point phonons with their ground state (16 atoms, 64 k-points, spin-polarised): 7.4 min on 16 vCPUs (AMD EPYC).", "r²SCAN+rVV10 single point with Berry-phase polarisation, 31 runs (16 atoms, spin-polarised): from 43 s (6×6×6 k-mesh) to 6.0 min (8×8×8 k-mesh) on 16 vCPUs, summing to 62 min.", "r²SCAN+rVV10 single point with Berry-phase polarisation, 3 runs (16 atoms, 8×8×8 k-mesh, spin-polarised): 87 s to 1.8 min each on 32 vCPUs (AMD EPYC), summing to 5.0 min.", "HSE06 single point (16 atoms, 25 k-points, spin-polarised): 63 s on 16 vCPUs (AMD EPYC).", "HSE06 DFPT permittivity and Born charges with their ground state (16 atoms, 25 k-points, spin-polarised): 54 min on 32 vCPUs (AMD EPYC).", "PBEsol+U single point (16 atoms, 24 k-points, spin-polarised): 20 s on 4 vCPUs (AMD EPYC).", "PBEsol+U single point, 3 runs (16 atoms, spin-polarised): from 17 s (98 k-points) to 23 s (120 k-points) on 16 vCPUs (AMD EPYC), summing to 59 s.", "PBEsol+U single point with band energies, 4 runs (16 atoms, 98 k-points, spin-polarised): from 23 s (bands at 5 k-points) to 61 s (bands at 102 k-points) on 16 vCPUs, summing to 2.8 min.", "PBEsol+U DFPT permittivity and Born charges with their ground state (16 atoms, 98 k-points, further k-points of its own for the field's response, spin-polarised): 7.3 min on 16 vCPUs (AMD EPYC).", "PBEsol+U relaxation (16 atoms, 60 k-points, spin-polarised, 5 steps): 16 s on 16 vCPUs (AMD EPYC).", "PBEsol+U DFPT Γ-point phonons, permittivity and Born charges with their ground state (16 atoms, 98 k-points, 196-point k-mesh for the density and further k-points of its own for the field's response, spin-polarised): 4.8 min on 32 vCPUs (AMD EPYC).", "PBEsol+U single point with Berry-phase polarisation, 6 runs (16 atoms, 8×8×8 k-mesh, spin-polarised): 67 s to 3.6 min each on 16 vCPUs, summing to 12 min.", "PBEsol+U single point with Berry-phase polarisation, 3 runs (16 atoms, 8×8×8 k-mesh, spin-polarised): 68 s to 1.9 min each on 32 vCPUs, summing to 4.3 min.", "Together these used 61 vCPU-hours."]}}